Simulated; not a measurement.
{"formula": "Zr2Pt2AlBi", "space_group": "I-42d", "property": "electronic permittivity and Born charges", "method": {"name": "HSE06 perturbation theory, with the ions held, on the structure from r²SCAN", "program": "dft", "known_error": "In our tests of HSE06 on 19 crystals without moments, the electronic permittivity was typically 2% from the measured one, and at worst 35% too low."}, "notes": ["The indices and the reflectance, at normal incidence, hold well below the gap and above the vibrations, and the polarisability is by Clausius and Mossotti's relation. A single permittivity is a mean over directions, and the single index and the reflectance follow from the mean electronic permittivity. The principal indices are listed lowest first, and the birefringence is their spread.", "Tensors have x along a and y in the plane of a and b, and a Born tensor is that of the atom at its site's listed position, with a row for each direction of the field.", "The structure's stability wasn't tested in HSE06.", "The values leave out spin–orbit coupling.", "The remaining notes are on the crystal's structure and ground state.", "In an intermetallic compound, boride, carbide or silicide of a transition metal, the gap in r²SCAN can be too wide as well as too narrow.", "With spin–orbit coupling a gap in r²SCAN is usually too narrow, so it needn't be nearer the real one than the gap without."], "caution": "Some of these results are doubtful; see the notes after them.", "values": {"electronic_permittivity": 16.4, "refractive_index": 4.04, "principal_refractive_indices": [4.038, 4.038, 4.057], "birefringence": 0.019, "reflectance_below_the_gap": 0.364, "electronic_polarisability_Å3_per_formula_unit": 25.7, "electronic_permittivity_tensor": [[16.3, 0, 0], [0, 16.3, 0], [0, 0, 16.5]], "born_charges_e": [{"site": "Zr", "mean": 2.59, "tensor": [[2.91, 0.48, 0], [0.47, 2.27, 0], [0, 0, 2.58]]}, {"site": "Pt", "mean": -3.85, "tensor": [[-3.86, 0, 0], [0, -3.85, -0.42], [0, -0.71, -3.82]]}, {"site": "Al", "mean": 1.66, "tensor": [[1.74, 0.27, 0], [-0.27, 1.74, 0], [0, 0, 1.5]]}, {"site": "Bi", "mean": 0.86, "tensor": [[0.79, -0.26, 0], [0.26, 0.79, 0], [0, 0, 1.0]]}]}, "structure": {"cell": {"a": 6.366, "c": 12.704}, "sites": [["Zr", "8c", 0, 0, 0.2454], ["Pt", "8d", 0.2289, 0.25, 0.125], ["Al", "4a", 0, 0, 0], ["Bi", "4b", 0, 0, 0.5]], "relaxed_in": "r²SCAN", "starting_structure": "a calculated one from the Open Quantum Materials Database"}, "ground_state": {"method": "r²SCAN", "program": "dft", "energy_above_hull_meV_per_atom": 0, "magnetic_order": "none"}, "notes_on_the_results": {"notes": ["Those differ slightly, which adds to the error of any difference between the runs, and can by itself fail a check.", "The field's first k-mesh was too coarse, so HSE06's response is from a finer one.", "Where the gap without exact exchange is narrow or closed, as it is here, HSE06's electronic permittivity can be far off. In our test on PbS, as HSE06 relaxed it, it was 24% too low."]}, "run_times": {"this_property": ["HSE06 single point (12 atoms, 32 k-points): 26 s on 16 vCPUs (AMD EPYC).", "HSE06 DFPT permittivity and Born charges with their ground state (12 atoms, 32 k-points): 9.9 min on 32 vCPUs (AMD EPYC).", "r²SCAN DFPT permittivity and Born charges with their ground state (12 atoms, 32 k-points): 3.5 min on 4 vCPUs (AMD EPYC).", "r²SCAN DFPT permittivity and Born charges with their ground state (12 atoms, 5×5×5 k-mesh, further k-points of its own for the field's response): 30 s on 16 vCPUs (AMD EPYC).", "HSE06 DFPT permittivity and Born charges with their ground state (12 atoms, 147 k-points, further k-points of its own for the field's response): 3.0 min on 32 vCPUs (AMD EPYC).", "Together these used 7.4 vCPU-hours."]}}